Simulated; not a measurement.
{"formula": "Mg2In2Se5", "space_group": "P-3m1", "property": "Bader charges", "method": {"name": "r²SCAN+rVV10, with Bader's analysis of the density", "program": "our DFT code", "known_error": "In our tests on over 100 crystals, our DFT code's and VASP's mean charges of an element differed by 0.01 e in the median, and by about 0.3 e at most, in perchlorates, where our DFT code's match a calculation with all the electrons."}, "notes": ["Sites are numbered by element in the order of the structure's list, and are given only where an element's atoms differ by 0.05 e or more.", "A Bader charge is not an oxidation state: in a salt it's usually smaller, and in an alloy it also counts how the atoms share the space.", "Our own script averages the atoms' charges, and gives any maximum of the density on a bond between two like atoms of a non-metal or metalloid to those atoms."], "caution": "The crystal's structure or ground state is in some doubt; see the notes after the results.", "structure": {"cell": {"a": 4.021, "c": 16.431}, "sites": [["Mg", "2d", "1/3", "2/3", 0.0957], ["In", "2d", "1/3", "2/3", 0.6714], ["Se", "1a", 0, 0, 0], ["Se", "2d", "1/3", "2/3", 0.404], ["Se", "2d", "1/3", "2/3", 0.8233]], "relaxed_in": "r²SCAN+rVV10", "starting_structure": "a calculated one, made by putting other elements into a structure from the Materials Project or the Crystallography Open Database and relaxing it with the learned potential PET-OMat"}, "values": {"mean_charges_e": {"Mg": 1.68, "In": 1.12, "Se": -1.12}, "charges_of_unlike_sites_e": {"Se1": -1.63, "Se2": -0.77, "Se3": -1.22}, "mean_basin_volumes_Å3": {"Mg": 6.2, "In": 20.6, "Se": 35.3}}, "ground_state": {"method": "r²SCAN+rVV10", "program": "our DFT code", "energy_above_hull_meV_per_atom": 11, "magnetic_order": "none"}, "notes_on_the_results": {"notes": ["The remaining notes are on the crystal's structure and ground state.", "At its size, the gap in r²SCAN+rVV10 is typically 20 to 40% too narrow, by our tests, and can be under half the real one."]}, "run_times": {"this_property": ["Our DFT code, r²SCAN+rVV10 single point with Bader charges (9 atoms, 225 k-points): 19 s on 4 vCPUs (AMD EPYC)."]}}